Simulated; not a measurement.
{"formula": "NbVF6", "space_group": "P-1", "property": "electronic permittivity and Born charges", "method": {"name": "HSE06 perturbation theory, with the ions held, on the structure from r²SCAN+U (U = 1 eV on V), in its magnetic order", "program": "dft", "known_error": "In our tests of HSE06 on 15 magnetic insulators, beside four in which it gave no value or didn't finish, the electronic permittivity was typically 6% from the measured one, and no crystal's mean error was much over 10%, except in two compounds of Eu, whose values were 20 and 51% too high, but no tested crystal had a moment on a 4d or 5d metal."}, "notes": ["The indices and the reflectance, at normal incidence, hold well below the gap and above the vibrations, and the polarisability is by Clausius and Mossotti's relation. A single permittivity is a mean over directions, and the single index and the reflectance follow from the mean electronic permittivity. The principal indices are listed lowest first, and the birefringence is their spread.", "Tensors have x along a and y in the plane of a and b, and a Born tensor is that of the atom at its site's listed position, with a row for each direction of the field. An element's sites are numbered in the structure's order.", "The structure's stability wasn't tested in HSE06.", "The remaining notes are on the crystal's structure and ground state.", "r²SCAN+U can choose the wrong magnetic order, or give one to a crystal that really has none."], "caution": "Some of these results are doubtful; see the notes after them.", "structure": {"cell": {"a": 5.246, "b": 5.26, "c": 5.531, "alpha": 64.7, "beta": 63.33, "gamma": 61.99}, "sites": [["Nb", "1a", 0, 0, 0], ["V", "1h", 0.5, 0.5, 0.5], ["F", "2i", 0.1475, 0.3409, 0.768], ["F", "2i", 0.2276, 0.8491, 0.2682], ["F", "2i", 0.3723, 0.7545, 0.7575]], "relaxed_in": "r²SCAN+U (U = 1 eV on V)", "starting_structure": "a calculated one from the Materials Project"}, "values": {"electronic_permittivity": 2.87, "refractive_index": 1.69, "principal_refractive_indices": [1.668, 1.683, 1.73], "birefringence": 0.062, "reflectance_below_the_gap": 0.066, "electronic_polarisability_Å3_per_formula_unit": 10.6, "electronic_permittivity_tensor": [[2.83, -0.01, -0.02], [-0.01, 2.82, -0.07], [-0.02, -0.07, 2.97]], "born_charges_e": [{"site": "Nb", "mean": 4.83, "tensor": [[4.79, 0.46, 0], [-0.56, 4.72, -0.24], [-0.08, -0.24, 4.98]]}, {"site": "V", "mean": 2.13, "tensor": [[2.01, -0.04, -0.03], [0.12, 2.16, 0.02], [0.13, 0, 2.23]]}, {"site": "F1", "mean": -1.17, "tensor": [[-1.22, -0.7, 0.69], [-0.5, -1.14, 0.55], [0.59, 0.63, -1.14]]}, {"site": "F2", "mean": -1.17, "tensor": [[-1.55, 0.3, -0.81], [0.42, -0.7, 0.36], [-0.84, 0.29, -1.25]]}, {"site": "F3", "mean": -1.15, "tensor": [[-0.63, 0.19, 0.14], [0.3, -1.61, -0.8], [0.22, -0.8, -1.21]]}]}, "ground_state": {"method": "r²SCAN+U", "program": "dft", "energy_above_hull_meV_per_atom": 5, "magnetic_order": "ferromagnetic"}, "notes_on_the_results": {"notes": ["Where the gap without exact exchange is narrow or closed, as it is here, HSE06's electronic permittivity can be far off.", "The remaining notes are on the crystal's structure and ground state.", "The crystal's relaxation began in space group R-3 with 8 atoms in the primitive cell, and didn't keep that symmetry.", "The crystal has moments on Nb, which has no U, and in our tests on such compounds the gap in r²SCAN+U was typically a third of HSE06's."]}, "run_times": {"this_property": ["HSE06 single point (8 atoms, 80 k-points, spin-polarised): 32 s on 16 vCPUs (AMD EPYC).", "HSE06 DFPT permittivity and Born charges with their ground state (8 atoms, 80 k-points, 96-point k-mesh for the field's response in a reduced basis, 3×3×3 k-mesh for the exact exchange in that response, spin-polarised): 19 min on 32 vCPUs (AMD EPYC).", "Together these used 10 vCPU-hours."]}}